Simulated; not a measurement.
{"formula": "MnTl2SnPo4", "space_group": "I-42m", "property": "band gap", "method": {"name": "HSE06, without phonons or spin–orbit coupling", "program": "dft", "known_error": "In our tests on 44 magnetic insulators of 3d metals, HSE06 missed the measured gap, mostly an edge of absorption, by 0.7 eV on average, and was usually too wide."}, "notes": ["Whether the gap is direct is judged in the zone of the magnetic cell, which is twice as large as the crystal's primitive cell and folds its bands.", "Spin–orbit coupling, which is left out, may narrow or close this gap.", "In our tests on 27 insulators with polonium, it took 0.7 eV off the gap in the median, and up to 1.5.", "HSE06 can hold up moments and open a false gap in a compound that is really a metal, as many with one d electron or a mixed valence are.", "HSE06 with spin–orbit coupling isn't set up here for magnets.", "The remaining notes are on the crystal's structure and ground state.", "Nearly all the compounds of Po from which the hull is built are copies of like elements' compounds, so a missing competing phase is likelier than usual.", "The ground state's band edges weren't searched for again with spin–orbit coupling, so its gap with that may be too wide. The ground state's two gaps alone don't show whether spin–orbit coupling has inverted the bands.", "r²SCAN+rVV10 can choose the wrong magnetic order, or give one to a crystal that really has none."], "structure": {"cell": {"a": 8.683, "c": 7.166}, "sites": [["Mn", "2a", 0, 0, 0], ["Tl", "4c", 0, 0.5, 0], ["Sn", "2b", 0, 0, 0.5], ["Po", "8i", 0.1826, 0.1826, 0.2472]], "relaxed_in": "r²SCAN+rVV10", "starting_structure": "a calculated one, made by putting other elements into a structure from the Materials Project or the Crystallography Open Database, with its cell estimated from like compounds, by learned potentials and a fit to DFT's volumes"}, "values": {"band_gap_eV": 0.48, "gap_type": "indirect", "least_direct_gap_eV": 0.51, "band_gap_with_spin_orbit_eV": null}, "ground_state": {"method": "r²SCAN+rVV10", "program": "dft", "energy_above_hull_meV_per_atom": 0, "band_gap_eV": 0.36, "band_gap_with_spin_orbit_eV": 0.13, "magnetic_order": "antiferromagnetic"}, "run_times": {"this_property": ["HSE06 single point with band energies (16 atoms, 3×3×3 k-mesh, bands at 7 k-points, spin-polarised): 2.2 min on 32 vCPUs (Intel Xeon).", "HSE06 single point (16 atoms, 3×3×3 k-mesh, spin-polarised): 1.9 min on 16 vCPUs (Intel Xeon).", "Together these used 1.7 vCPU-hours."]}}